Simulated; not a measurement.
{"formula": "Ca3Al2Si3O12", "space_group": "Ia-3d", "property": "lattice thermal conductivity", "of": {"temperature_K": 600}, "method": {"name": "the phonons' Boltzmann equation with three-phonon, four-phonon and isotope scattering, and wave-like tunnelling between branches, on forces from r²SCAN", "program": "The DFT code, phono3py 4.13 and FourPhonon 1.3, with our own scripts for the force constants and the isotopes' scattering", "known_error": "In our test of r²SCAN near 300 K on 44 crystals that are bonded in three dimensions, it lay typically 13% above single crystals' measured values and 50% above polycrystals', and one in ten was off by a factor of 2. Our tests used an earlier version of our scripts."}, "notes": ["The conductivity is a mean over directions, for the perfect lattice as it is at 0 K, whether or not that survives to this temperature.", "The force constants were fitted to the forces in 18 randomly displaced supercells, with Born charges found by perturbation theory with r²SCAN.", "The strongest bonds set the cubic forces' share, which says little of a loosely held atom.", "The carriers' medians are weighted by the heat that each mode carries, and that of the free path needn't be the product of the other two. These medians follow whichever modes still carry the heat, so more scattering can raise them.", "Branches are counted from the lowest at each wavevector.", "The phonons' mesh has 125 wavevectors, and a listed mode's share of the heat is that of all its equivalent wavevectors together. The modes nearest Γ also stand for the longer waves that the mesh misses, so their shares, and those of the lowest frequencies, depend on the mesh.", "Tunnelling between branches is in the conductivity, and is left out of the shares of the heat and of the medians.", "The grains' walls are taken to scatter every phonon.", "Wavevectors q are in the reciprocal axes of the conventional cell.", "The remaining notes are on the crystal's structure and ground state.", "The gap in r²SCAN is typically 20 to 30% too narrow, by our tests."], "values": {"conductivity_W_per_m_K": 5.6, "isotopically_pure_conductivity_W_per_m_K": 5.6, "conductivity_in_100_nm_grains_W_per_m_K": 4.4, "frequency_below_which_heat_is_carried_in_100_nm_grains_cm-1": {"50%": 104, "90%": 288}, "percent_of_heat_by_the_lowest_three_branches_in_100_nm_grains": 64, "lattice_thermal_diffusivity_mm2_per_s": 1.6, "isochoric_heat_capacity_MJ_per_m3_K": 3.52, "heat_carriers": {"median_free_path_nm": 28, "median_speed_km_per_s": 5.2, "median_lifetime_ps": 5.6, "percent_of_heat_capacity_that_carries_half_the_heat": 0.34}, "frequency_below_which_heat_is_carried_cm-1": {"50%": 75, "90%": 247}, "percent_of_heat_by_frequency_cm-1": {"0 to 50": 20, "50 to 100": 40, "100 to 150": 20, "150 to 200": 6, "200 to 250": 4, "250 to 300": 3, "300 to 350": 2, "over 350": 5}, "percent_of_heat_by_branch": {"1": 30, "2": 18, "3": 27, "4": 2, "5": 3, "6": 1, "7 to 240": 20}, "modes_that_carry_the_most_heat": [{"branch": 3, "at": "q = (1/5, 1/5, 0)", "equivalent_wavevectors": 12, "frequency_cm-1": 74, "speed_km_per_s": 9.0, "lifetime_ps": 9.0, "percent_of_heat": 15.6}, {"branch": 1, "at": "q = (1/5, 1/5, 0)", "equivalent_wavevectors": 12, "frequency_cm-1": 43, "speed_km_per_s": 5.3, "lifetime_ps": 25, "percent_of_heat": 14.6}, {"branch": 3, "at": "q = (2/5, 1/5, 1/5)", "equivalent_wavevectors": 24, "frequency_cm-1": 124, "speed_km_per_s": 8.2, "lifetime_ps": 3.2, "percent_of_heat": 6.8}, {"branch": 2, "at": "q = (1/5, 1/5, 0)", "equivalent_wavevectors": 12, "frequency_cm-1": 45, "speed_km_per_s": 5.6, "lifetime_ps": 8.9, "percent_of_heat": 5.9}, {"branch": 1, "at": "q = (2/5, 1/5, 1/5)", "equivalent_wavevectors": 24, "frequency_cm-1": 74, "speed_km_per_s": 5.1, "lifetime_ps": 5.9, "percent_of_heat": 4.8}, {"branch": 2, "at": "q = (2/5, 1/5, 1/5)", "equivalent_wavevectors": 24, "frequency_cm-1": 75, "speed_km_per_s": 5.2, "lifetime_ps": 4.6, "percent_of_heat": 4.0}, {"branch": 1, "at": "q = (3/5, 1/5, 0)", "equivalent_wavevectors": 24, "frequency_cm-1": 92, "speed_km_per_s": 4.7, "lifetime_ps": 5.8, "percent_of_heat": 3.5}, {"branch": 2, "at": "q = (2/5, 0, 0)", "equivalent_wavevectors": 6, "frequency_cm-1": 60, "speed_km_per_s": 5.1, "lifetime_ps": 13, "percent_of_heat": 3.1}], "heat_capacity_weighted_anharmonic_linewidth_percent_of_frequency": 2.2, "cubic_forces_at_classical_thermal_displacements_percent_of_harmonic": 18, "four_phonon_percent_of_heat_carrying_phonons_scattering": 5, "tunnelling_percent_of_conductivity": 29}, "structure": {"cell": {"a": 11.846}, "sites": [["Ca", "24c", 0.125, 0, 0.25], ["Al", "16a", 0, 0, 0], ["Si", "24d", 0.375, 0, 0.25], ["O", "96h", 0.0383, 0.0451, 0.6512]], "relaxed_in": "r²SCAN", "starting_structure": "a measured one from the Crystallography Open Database"}, "ground_state": {"method": "r²SCAN", "program": "dft", "energy_above_hull_meV_per_atom": 0, "magnetic_order": "none"}, "notes_on_the_results": {"notes": ["The isotopes' scattering is by Tamura's formula, with each atom's density of modes from our own sum over 4,166 wavevectors, in place of phono3py's widths.", "The conductivity may not be converged, since the mesh of phonons has only 125 wavevectors.", "The conductivity would be 4% higher without four-phonon scattering, and 1% higher in the relaxation-time approximation.", "Our own correction for the longest sound waves, which phono3py's mesh samples poorly, gives 14% of the conductivity.", "Tunnelling isn't calculated again for the mean values without four-phonon scattering, with one isotope of each element and in grains, but is held at 1.6 W/(m K).", "By the fitted force constants, the lowest optical mode at Γ is 153 cm⁻¹, with 73% of its kinetic energy on Ca, 15% on O and 11% on Al; and the lowest mode of the waves that double the cell, at N, is 102 cm⁻¹, moving the atoms mostly across the wavevector, with 38% of its kinetic energy on O, 34% on Ca, 16% on Si and 12% on Al.", "A separate calculation of its harmonic spectrum, by frozen waves, found no imaginary mode at its own wavevectors."]}, "run_times": {"this_property": ["Drawing of randomly displaced supercells: 5 s on 4 vCPUs (AMD EPYC).", "r²SCAN single point, 22 runs: from 29 s (240 atoms, 2 k-points) to 1.9 min (400 atoms, 2 k-points) on 16 vCPUs (AMD EPYC), summing to 20 min.", "r²SCAN DFPT permittivity and Born charges with their ground state (80 atoms, 3×3×3 k-mesh, further k-points of its own for the field's response): 54 s on 16 vCPUs (AMD EPYC).", "phono3py and FourPhonon, phonon Boltzmann transport with three-phonon scattering and randomly sampled four-phonon processes, after a fit of force constants to given forces (80 atoms, 125 three-phonon q-points): 16 min on 16 vCPUs (AMD EPYC).", "Together these used 9.7 vCPU-hours."]}}